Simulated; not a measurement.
{"property": "binding energies and charge levels of a defect pair", "host": "rutile TiO₂", "formula": "TiO2", "space_group": "P4_2/mnm", "defect": "Ga on a site of Ti next to Mg on a site of Ti", "symbol": "Ga_Ti–Mg_Ti", "method": "The defects' values and the gaps are calculated by DFT, and not measured. The main ones are the hybrid HSE06's, with r²SCAN's beside them where those were obtained. The program is the DFT code, a plane-wave PAW code, at 420 eV, with one mean-value k-point in each supercell. In every functional the cell is held at r²SCAN's lattice, and the host's sites and the distances between them are r²SCAN's. At each charge r²SCAN relaxed many starts in the small cell (sites, bonds made or broken, spins and random moves), and the best of those in the main cell. HSE06 then relaxed the best few at the charges that might be stable, with further starts where a carrier might settle on one atom. Charged cells have Kumagai and Oba's correction (Phys. Rev. B 89, 195205), by our own code, with the static permittivity. Band edges are the perfect crystal's in the same functional, a hybrid's from a coarse mesh plus r²SCAN's change to a fine one, and they aren't shifted to the measured gap. As a check of the size, r²SCAN's lowest structures were relaxed again in the large cell. There is no spin–orbit coupling, dispersion term or vibrational energy. Each run's spin is collinear and fixed. Open shells with no net spin were tried only on dangling bonds in a covalent crystal, or where some moments had turned over by themselves. Holes on separate anions were mostly tried only with parallel spins, so their net spin is undecided.", "known_error": "Against 60 measured levels of pairs, most of them in Si and none a deep one in an oxide, this method's HSE06 missed by 0.09 eV on average and by at most 0.42, so close levels or spins may be in the wrong order, and 14 of the 60 came out metastable or at or beyond a band's edge. Against 18 measured binding energies HSE06 missed by 0.21 eV on average and by at most 0.74, nearly always binding too strongly. Other functionals' values weren't checked against measurements. Levels in wide-gap oxides and nitrides are probably less sure, since they move with the share of exact exchange. The large cell moved about 95% of r²SCAN's levels and bindings by 0.09 eV or less, though it tends to move a layered host's further. Searching 61 defects again, with three times the random moves, found a lower state in HSE06 for 5 of them, by 0.2 to 0.5 eV, and at 7 of 183 stable charges.", "definitions": "The two parts are nearest neighbours of their kinds of site, and an interstitial lies beside its partner or on an atom beside it. A binding energy is the separate parts' energy less the pair's, so it's positive where they attract. At a fixed charge the parts share it in the cheapest way that their counted states allow, which may leave a hole (h⁺) or an electron (e⁻) to the crystal. At a given Fermi level each has its own stable charge, and electrons come and go at that level. A neutral defect is the lowest of its neutral state and its charged ones with their carriers given to the crystal, at the band's edge or self-trapped. Each charge has the lowest sites, shape and spin that were found for it, so a level may join states on unlike sites. Levels are thermodynamic. Stable charges, structures and unlabelled values are HSE06's. A level at or just beyond an edge is of a localised state, and may lie inside the real gap, above all where HSE06's is too narrow. Another functional's values are for the same charges, from its own valence band, and may lie outside its own gap. They're left out where no such state was obtained in it, or its lowest isn't counted. A state isn't counted if a carrier has over 30% of its weight spread on the far half of the atoms, so shallow, hydrogen-like levels are missing, and such a donor or acceptor shows as charged across the gap. Nor is one in which the host breaks down at an extreme charge, by joining its anions with more holes than the parts bring or by further atoms leaving their sites, though most that have a milder charge's shape do count, as do most pairs with v_O at +2. Such states weren't searched in full. A state's energy is its cell's less the perfect cell's, with its electrons exchanged at the valence band's top and no reservoir for its atoms. Its nearest atoms are in Å from its middle. An atom's moment is the spin in its share of the cell, which can be a neighbour's dangling bond's. A small v is a vacancy.", "notes_with_values_in_HSE06_unless_they_name_another_method": ["Some of these results are doubtful; see the notes after them."], "band_gap_eV": {"HSE06": 3.38, "r2SCAN": 2.22}, "binding_energies": {"at_fixed_charge": [{"reaction": "Ga_Ti(+1) + Mg_Ti(0) + h⁺ → Ga_Ti–Mg_Ti(+2)", "doubt": "Undecided, since in HSE06 it would move by +0.4 eV with the rearranged states that aren't counted.", "binding_eV": {"HSE06": 0.19}}, {"reaction": "Ga_Ti(0) + Mg_Ti(0) → Ga_Ti–Mg_Ti(0)", "binding_eV": {"HSE06": 0.13}}, {"reaction": "Ga_Ti(-1) + Mg_Ti(-2) → Ga_Ti–Mg_Ti(-3)", "binding_eV": {"HSE06": 0.07, "r2SCAN": 0.04, "r2SCAN_in_the_large_cell": -0.03}}], "by_fermi_level_in_HSE06": [{"fermi_level": "the host's own trapped hole's", "reaction": "Ga_Ti(+1) + Mg_Ti(0) → Ga_Ti–Mg_Ti(+2) + e⁻", "doubt": "Undecided, since in HSE06 it would move by +0.4 eV with the rearranged states that aren't counted.", "binding_eV": {"HSE06": 0.19}}, {"fermi_level": "mid-gap", "reaction": "Ga_Ti(-1) + Mg_Ti(-2) → Ga_Ti–Mg_Ti(-3)", "binding_eV": {"HSE06": 0.07}}, {"fermi_level": "the host's own trapped electron's", "reaction": "Ga_Ti(-1) + Mg_Ti(-2) → Ga_Ti–Mg_Ti(-3)", "binding_eV": {"HSE06": 0.07}}], "between_neutral_defects_in_HSE06": {"binding_eV": {"HSE06": 0.13}, "with_their_carriers_in_the_crystal": []}}, "stable_charges_in_HSE06": [2, 0, -3], "charge_transition_levels": [{"transition": "(+2/0)", "above_valence_band_eV": {"HSE06": 0.26}, "below_conduction_band_in_HSE06_eV": 3.13}, {"transition": "(0/-3)", "above_valence_band_eV": {"HSE06": 0.38, "r2SCAN": -0.38, "r2SCAN_in_the_large_cell": -0.27}, "below_conduction_band_in_HSE06_eV": 3.0}], "levels_of_metastable_charges_between": [{"transition": "(+2/+1)", "above_valence_band_eV": {"HSE06": 0.4}, "below_conduction_band_in_HSE06_eV": 2.99}, {"transition": "(+1/0)", "above_valence_band_eV": {"HSE06": 0.11}, "below_conduction_band_in_HSE06_eV": 3.27}, {"transition": "(0/-1)", "above_valence_band_eV": {"HSE06": 0.44, "r2SCAN": -0.21}, "below_conduction_band_in_HSE06_eV": 2.94}, {"transition": "(-1/-2)", "above_valence_band_eV": {"HSE06": 0.33}, "below_conduction_band_in_HSE06_eV": 3.05}, {"transition": "(-2/-3)", "above_valence_band_eV": {"HSE06": 0.37}, "below_conduction_band_in_HSE06_eV": 3.01}], "parts_alone": {"Ga_Ti": {"stable_charges_in_HSE06": [1, 0, -1], "charge_transition_levels": [{"transition": "(+1/0)", "above_valence_band_eV": {"HSE06": 0.26}, "below_conduction_band_in_HSE06_eV": 3.12}, {"transition": "(0/-1)", "above_valence_band_eV": {"HSE06": 0.29}, "below_conduction_band_in_HSE06_eV": 3.09}]}, "Mg_Ti": {"stable_charges_in_HSE06": [0, -2], "charge_transition_levels": [{"transition": "(0/-2)", "above_valence_band_eV": {"HSE06": 0.4}, "below_conduction_band_in_HSE06_eV": 2.99}], "levels_of_metastable_charges_between": [{"transition": "(0/-1)", "above_valence_band_eV": {"HSE06": 0.5}, "below_conduction_band_in_HSE06_eV": 2.88}, {"transition": "(-1/-2)", "above_valence_band_eV": {"HSE06": 0.29}, "below_conduction_band_in_HSE06_eV": 3.09}]}}, "states": [{"method": "HSE06", "charge": 2, "stable_for_fermi_levels_eV": [0.0, 0.26], "net_spin_μB": 3, "structure": "One Mg lies on a 6-fold site of Ti, with 6 O at 2.02 to 2.11 Å. One Ga lies on a 6-fold site of Ti, with 5 O at 1.83 to 2.05 Å. Those two atoms are 2.90 Å apart. Of the host's other atoms, these have drawn together: O–O from 2.78 to 1.30 Å. Of the host's other atoms, these have drawn apart: Ti–O from 1.95 to 2.57 Å and O–Ti from 1.95 to 2.76 Å. Its largest moments, in μB, are 0.90 on O, 0.89 on O, 0.51 on O and 0.40 on O.", "energy_eV": {"HSE06": -697.959}, "of_which_Kumagai_Oba_correction_eV": -0.118, "nearest_atoms": ["Mg -0.08 -0.15 -1.44", "Ga 0.08 0.15 1.44", "O 1.42 1.41 1.48", "O -1.05 0.77 0.09", "O 0.88 -0.98 0.12", "O -0.99 0.75 2.92", "O 0.86 -0.99 2.95", "O 0.85 -1.01 -3.05", "O -1.60 -1.56 -1.48", "O -1.02 0.85 -3.04", "O 1.37 1.38 -1.47", "O -1.09 -2.17 1.01", "O -0.97 -3.33 0.42"], "next_state_found": {"method": "HSE06", "higher_by_eV": {"HSE06": 0.3}, "net_spin_μB": 5, "structure": "One Ga lies on a 6-fold site of Ti, with 6 O at 1.93 to 2.02 Å. One Mg lies on a 6-fold site of Ti, with 6 O at 2.01 to 2.06 Å. Those two atoms are 3.08 Å apart. Its largest moments, in μB, are 0.89 on O, 0.89 on O, 0.88 on O, 0.87 on O and 0.87 on O."}}, {"method": "HSE06", "charge": 1, "stable_for_fermi_levels_eV": null, "net_spin_μB": 2, "structure": "One Mg lies on a 6-fold site of Ti, with 6 O at 2.02 to 2.12 Å. One Ga lies on a 6-fold site of Ti, with 5 O at 1.83 to 2.05 Å. Those two atoms are 2.91 Å apart. Of the host's other atoms, these have drawn together: O–O from 2.78 to 1.30 Å. Of the host's other atoms, these have drawn apart: Ti–O from 1.95 to 2.58 Å and O–Ti from 1.95 to 2.75 Å. Its largest moments, in μB, are 0.89 on O, 0.51 on O and 0.39 on O.", "energy_eV": {"HSE06": -697.562}, "of_which_Kumagai_Oba_correction_eV": -0.026}, {"method": "HSE06", "charge": 0, "stable_for_fermi_levels_eV": [0.26, 0.38], "net_spin_μB": 1, "structure": "One Mg lies on a 6-fold site of Ti, with 6 O at 2.02 to 2.20 Å. One Ga lies on a 6-fold site of Ti, with 6 O at 1.92 to 2.03 Å. Those two atoms are 3.00 Å apart. Of the host's other atoms, these have drawn together: O–O from 2.78 to 1.45 Å. Of the host's other atoms, these have drawn apart: O–Ti from 1.95 to 2.96 Å. Its largest moments, in μB, are 0.91 on O.", "energy_eV": {"HSE06": -697.449}, "of_which_Kumagai_Oba_correction_eV": 0, "nearest_atoms": ["Mg 0.06 -0.01 1.50", "Ga -0.06 0.01 -1.50", "O -0.94 0.87 -0.02", "O -0.91 0.91 -2.98", "O 0.91 -0.90 -2.96", "O 0.98 -0.94 -0.08", "O -1.44 -1.44 -1.46", "O 1.47 1.42 1.50", "O 1.43 1.39 -1.44", "O -0.94 0.85 3.05", "O 0.96 -0.94 3.10", "O -1.14 -1.84 1.31", "O -0.87 -3.07 0.59"], "next_state_found": {"method": "HSE06", "higher_by_eV": {"HSE06": 0.04}, "net_spin_μB": 1, "structure": "One Mg lies on a 6-fold site of Ti, with 6 O at 2.00 to 2.17 Å. One Ga lies on a 6-fold site of Ti, with 6 O at 1.92 to 2.02 Å. Those two atoms are 3.00 Å apart. Of the host's other atoms, these have drawn together: O–O from 2.78 to 1.44 Å. Of the host's other atoms, these have drawn apart: O–Ti from 1.95 to 3.01 Å. Its largest moments, in μB, are 0.92 on O."}}, {"method": "HSE06", "charge": -1, "stable_for_fermi_levels_eV": null, "net_spin_μB": 0, "structure": "One Mg lies on a 6-fold site of Ti, with 6 O at 2.01 to 2.19 Å. One Ga lies on a 6-fold site of Ti, with 6 O at 1.93 to 2.04 Å. Those two atoms are 2.93 Å apart. Of the host's other atoms, these have drawn together: O–O from 2.78 to 1.44 Å. Of the host's other atoms, these have drawn apart: O–Ti from 1.95 to 3.00 Å.", "energy_eV": {"HSE06": -697.006}, "of_which_Kumagai_Oba_correction_eV": 0.015}, {"method": "HSE06", "charge": -2, "stable_for_fermi_levels_eV": null, "net_spin_μB": 1, "structure": "One Ga lies on a 6-fold site of Ti, with 6 O at 1.92 to 2.00 Å. One Mg lies on a 6-fold site of Ti, with 6 O at 2.02 to 2.08 Å. Those two atoms are 3.02 Å apart. Its largest moments, in μB, are 0.91 on O.", "energy_eV": {"HSE06": -696.675}, "of_which_Kumagai_Oba_correction_eV": 0.112}, {"method": "HSE06", "charge": -3, "stable_for_fermi_levels_eV": [0.38, 3.38], "net_spin_μB": 0, "structure": "One Ga lies on a 6-fold site of Ti, with 6 O at 1.93 to 2.02 Å. One Mg lies on a 6-fold site of Ti, with 6 O at 2.03 to 2.07 Å. Those two atoms are 2.95 Å apart.", "energy_eV": {"HSE06": -696.303}, "of_which_Kumagai_Oba_correction_eV": 0.132, "nearest_atoms": ["Ga 0.00 0.00 -1.47", "Mg 0.00 0.00 1.47", "O 0.94 -0.94 -0.07", "O -0.94 0.94 -0.07", "O -0.91 0.91 -2.98", "O 0.91 -0.91 -2.98", "O 1.43 1.43 -1.47", "O -1.43 -1.43 -1.47", "O -1.46 -1.46 1.49", "O 1.45 1.46 1.49", "O 0.93 -0.93 3.07", "O -0.93 0.93 3.07"], "next_state_found": {"method": "HSE06", "higher_by_eV": {"HSE06": 0.11}, "net_spin_μB": 0, "structure": "One Ga lies on a 6-fold site of Ti, with 6 O at 1.95 to 1.99 Å. One Mg lies on a 6-fold site of Ti, with 6 O at 2.05 to 2.07 Å. Those two atoms are 3.57 Å apart."}}], "search": {"charges_tried": [-5, -4, -3, -2, -1, 0, 1, 2], "r2SCAN_relaxations_in_the_small_cell": 453, "r2SCAN_relaxations_in_the_main_cell": 49, "HSE06_relaxations": 58}, "host_crystal": {"lattice": "relaxed in r²SCAN", "primitive_cell_Å": ["0.0000 0.0000 2.9535", "4.5969 0.0000 0.0000", "0.0000 4.5969 0.0000"], "atoms_Å": ["Ti 0.0000 0.0000 0.0000", "Ti 2.2985 2.2985 1.4767", "O 1.4004 1.4004 0.0000", "O 3.1965 3.1965 0.0000", "O 0.8980 3.6989 1.4767", "O 3.6989 0.8980 1.4767"], "static_permittivity_in_r2SCAN_xx_yy_zz": ["taken as 300, since a polar vibration is very soft", "taken as 300, since a polar vibration is very soft", "taken as 300, since a polar vibration is very soft"], "supercells": {"small": {"atoms": 78, "nearest_image_Å": 9.7}, "main": {"atoms": 144, "nearest_image_Å": 12.8, "matrix": [[3, 0, 2], [-3, 2, 0], [-3, 0, 2]], "k_point": [0.23, -0.23, 0.25]}, "large": {"atoms": 324, "nearest_image_Å": 16.4}}}, "notes_on_the_results": {"notes_with_values_in_HSE06_unless_they_name_another_method": ["This host has a very soft polar vibration, so its defects' energies depend more than most on the cell and the lattice.", "Ga_Ti–Mg_Ti(+2) has more bonds between the host's anions than at -3, so its further holes may be held by the rearranged host as much as by the defect.", "Ga_Ti–Mg_Ti(0) moves, in r²SCAN, by -0.23 eV in the large cell, so its energy isn't converged with the size.", "Ga_Ti–Mg_Ti(+1) has a state in which atoms of the host have joined or left their sites to take the further holes, which isn't counted. It would lie under the less positive charges for a Fermi level below 0.60 eV.", "Ga_Ti–Mg_Ti(+2) has a state in which atoms of the host have joined or left their sites to take the further holes, which isn't counted. It would lie under the less positive charges for a Fermi level below 0.64 eV. The state that is given lies 1.53 eV above it.", "As the cell gives it, Mg_Ti would also take the charge -3 within 0.3 eV of the conduction band. That isn't counted, as those electrons may be the host's own, and so may those of any level as near to that band.", "Mg_Ti(+2) has a state in which atoms of the host have joined or left their sites to take the further holes, which isn't counted. It would lie under the less positive charges for a Fermi level below 0.59 eV.", "In HSE06 the host traps a hole by itself, 0.20 eV from the band's edge, so a further one that a defect holds no more than 0.05 eV deeper isn't counted.", "In HSE06 the host traps an electron by itself, 0.10 eV from the band's edge, so a further one that a defect holds no more than 0.05 eV deeper isn't counted."]}, "run_times": ["search of many r²SCAN relaxations, four at a time, in the small cell, 11 runs (78 atoms): 664 to 1,648 s each on 16 vCPUs (AMD EPYC).", "r²SCAN relaxation, in the main cell, 50 runs: 44 to 385 s each on 8 vCPUs (AMD EPYC).", "HSE06 band edges, in the primitive cell (6 atoms): 9 s on 32 vCPUs (AMD EPYC).", "r²SCAN band edges, in the primitive cell, 2 runs (6 atoms): 6 to 11 s each on 32 vCPUs (AMD EPYC).", "HSE06 relaxation, in the main cell, 59 runs: 6 to 23 s each on one H100.", "r²SCAN relaxation, in the large cell: 66 s on 32 vCPUs (AMD EPYC).", "r²SCAN relaxation, in the large cell, 2 runs: 7 to 17 s each on one H100."]}